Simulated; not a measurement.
{"formula": "GaSb", "space_group": "F-43m", "property": "thermal expansion", "method": {"name": "the quasi-harmonic approximation to first order (Grüneisen's relation), by finite displacements in r²SCAN+rVV10", "program": "The DFT code for the forces and stresses, with our own scripts for the phonons and their sums", "known_error": "In our test of r²SCAN on 31 insulators without moments, mostly simple and all bonded in three dimensions, the mean coefficient near 300 K was typically 9% from the measured one, and nine in ten were within 20%."}, "notes": ["The phonons are frozen waves at 6 special wavevectors, in supercells of up to 12 atoms, with the crystal pulled and pushed by up to 0.8%.", "The modes and the stiffness are kept as at 0 K, so above 300 K a real crystal's coefficient usually rises further than these do.", "The full quasi-harmonic approximation, which lets the crystal soften as it swells, tends to overshoot in insulators. Here it takes each frequency as a straight line in the strain, which raised its value by 1 to 8% in our test on seven cubic crystals.", "In our test, a finer set of wavevectors typically moved the Grüneisen parameter of a group of modes by under 0.1, but by up to 0.4, and its mean frequency by up to 6%.", "Left out are defects, melting and other changes of phase, and any anharmonicity beyond the modes' shift with strain.", "A mean coefficient is over the directions, and at one temperature unless a range is named. The bulk moduli are Reuss's bound. Those at 0 and 300 K are the static lattice's at those temperatures' volumes, so they have only the softening that comes from swelling. The modes are grouped by frequency, and their Grüneisen parameters are weighted by heat capacity. Those, the thermal pressures and any compliances are at the volume of 0 K with zero-point motion, and the mean coefficient is the thermal pressure over three times the modulus there.", "The values leave out spin–orbit coupling.", "The remaining notes are on the crystal's structure and ground state.", "Without spin–orbit coupling, a narrow gap in r²SCAN+rVV10 of a compound of Sb, Te, Hg or Tl can be too wide as well as too narrow.", "With spin–orbit coupling a gap in r²SCAN+rVV10 is usually too narrow, so it needn't be nearer the real one than the gap without."], "values": {"mean_linear_expansion_at_300_K_1e-6_per_K": 6.4, "mean_linear_expansion_by_temperature_1e-6_per_K": {"100 K": 3.4, "200 K": 5.7, "300 K": 6.4, "400 K": 6.6, "500 K": 6.7, "700 K": 6.8, "1000 K": 6.9, "1300 K": 6.9}, "mean_linear_expansion_from_300_to_1000_K_1e-6_per_K": 6.7, "fully_quasi_harmonic_expansion_at_300_K_1e-6_per_K": 6.6, "mean_gruneisen_parameter_at_300_K": 0.76, "mean_frequency_by_third_of_the_modes_cm-1": {"lowest": 61, "middle": 164, "highest": 216}, "gruneisen_parameter_by_third_of_the_modes": {"lowest": -0.3, "middle": 1.2, "highest": 1.4}, "part_of_mean_expansion_by_third_of_the_modes_1e-6_per_K": {"lowest": -0.9, "middle": 3.4, "highest": 3.9}, "thermal_pressure_at_300_K_MPa_per_K": 1.1, "zero_point_swelling_percent_of_volume": 0.32, "volume_at_300_K_Å3_per_atom": 28.62, "density_at_300_K_g_per_cm3": 5.55, "static_bulk_modulus_GPa": 56, "bulk_modulus_at_0_K_GPa": 55, "bulk_modulus_at_300_K_GPa": 54, "heat_capacity_at_constant_pressure_at_300_K_J_per_K_mol_atoms": 23.8, "specific_heat_at_300_K_J_per_g_K": 0.249}, "measured": ["The measured bulk modulus is 56.4 GPa, at 298 K, from ultrasonic wave velocities (McSkimin et al., Journal of Applied Physics, 1968).", "The measured heat capacity is 24.25 J/(K·mol of atoms), at 298.15 K, from a thermochemical table (quoted by the CRC Handbook of Chemistry and Physics, 2000).", "The measured linear thermal expansion is 6.35 × 10⁻⁶/K, at 300 K (quoted by Adachi, Properties of Semiconductor Alloys, 2009).", "Measured: Grüneisen parameter 0.75 (high-temperature value, thermal expansion).", "Measured: bulk modulus 56.3 GPa (zincblende).", "Measured: bulk modulus 57 GPa (zincblende).", "Measured: density 5.6 g/cm³ (solid at its melting point).", "Measured: density 5.619 g/cm³ (single crystal, 293 K).", "Measured: density 5610 kg/m³, or 5.61 g/cm³ (zincblende, 298 K).", "Measured: heat capacity 24.2 J/(K·mol of atoms) (298.15 K).", "Measured: heat capacity 48.6 J/(mol K) (zincblende, single crystal, 298 K).", "Measured: heat capacity 48.5 J/(mol K) (298.15 K).", "Measured: linear thermal expansion coefficient 6.1 10⁻⁶/K (cubic, single crystal, 300 K).", "Measured: linear thermal expansion coefficient 6.02 10⁻⁶/K (zincblende, 300 K)."], "structure": {"cell": {"a": 6.104}, "sites": [["Ga", "4a", 0, 0, 0], ["Sb", "4c", 0.25, 0.25, 0.25]], "relaxed_in": "r²SCAN+rVV10", "starting_structure": "a calculated one from the Materials Project"}, "ground_state": {"method": "r²SCAN+rVV10", "program": "dft", "energy_above_hull_meV_per_atom": 0, "magnetic_order": "none"}, "notes_on_the_results": {"notes": ["The wavevectors were chosen by the learned potentials PET-OMAD and PET-MAD, which give 6.2 and 7.8 × 10⁻⁶/K for the mean coefficient, on structures that the potentials relaxed and DFT didn't. In our tests such a set typically missed a denser one's mean coefficient by 1%, and one time in ten by 4%.", "Modes with a negative Grüneisen parameter cancel 16% of what the rest adds to the mean coefficient.", "In DFT the crystal passes our test of stability at the wavevectors that give these numbers, near the volume that zero-point motion gives it. It is stable throughout the zone in the learned potentials PET-OMAD, PET-MAD and PET-OMat, on structures that the potentials relaxed and DFT didn't.", "A separate calculation of its harmonic spectrum, by frozen waves, found no imaginary mode at its own wavevectors."]}, "run_times": {"this_property": ["The learned potential PET-OMAD, relaxation, and quasi-harmonic phonons in supercells (2-atom unit cell): 25 s on 4 vCPUs (AMD EPYC).", "The learned potential PET-MAD, relaxation, and quasi-harmonic phonons in supercells (2-atom unit cell): 36 s on 4 vCPUs (AMD EPYC).", "The learned potential PET-OMat, relaxation, and quasi-harmonic phonons in supercells (2-atom unit cell): 26 s on 4 vCPUs (AMD EPYC).", "r²SCAN+rVV10 single point, 6 runs (2 atoms, 1,024 k-points): 5 to 18 s each on 4 vCPUs (Intel Xeon), summing to 52 s.", "r²SCAN+rVV10 single point, 38 runs: from 24 s (4 atoms, 500 k-points) to 3.6 min (12 atoms, 160 k-points) on 16 vCPUs (Intel Xeon), summing to 50 min.", "Together these used 13 vCPU-hours."]}}